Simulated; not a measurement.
{"formula": "RbBa2OsO6", "space_group": "P2_1/c", "property": "band gap", "method": {"name": "HSE06, without phonons or spin–orbit coupling", "program": "dft", "known_error": "In our one test on a magnet of a 4d or 5d metal HSE06's gap was about 2 eV wider than the measured one, and in 44 magnetic insulators of 3d metals it missed by 0.7 eV on average."}, "notes": ["The least direct gap is taken within one spin.", "HSE06 with spin–orbit coupling isn't set up here for magnets.", "Spin–orbit coupling, which is left out, may change this gap.", "An atomic sphere holds only a third to three quarters of a 4d or 5d ion's spin.", "Coordinates of k are in the reciprocal axes of the conventional cell.", "The remaining notes are on the crystal's structure and ground state.", "Without a U, r²SCAN can turn an insulating oxide or halide with moments into a metal.", "The magnetic orders were compared without spin–orbit coupling, which is strong on Os, and can change which is lowest.", "r²SCAN can give a metal moments that are too large, or that the real one lacks, and can choose the wrong order."], "caution": "Some of these results are doubtful; see the notes after them.", "structure": {"cell": {"a": 5.988, "b": 6.521, "c": 10.59, "beta": 124.01}, "sites": [["Rb", "2a", 0, 0, 0], ["Ba", "4e", 0.2295, 0.0547, 0.7441], ["Os", "2d", 0.5, 0, 0.5], ["O", "4e", 0.2086, 0.1517, 0.466], ["O", "4e", 0.2786, 0.7393, 0.923], ["O", "4e", 0.4036, 0.0659, 0.3003]], "relaxed_in": "r²SCAN", "starting_structure": "a calculated one from the Alexandria database"}, "values": {"band_gap_eV": 0.93, "gap_type": "indirect", "valence_top_at": "zone-boundary point k = (0.5, 0, 0)", "conduction_bottom_at": "Γ", "least_direct_gap_eV": 1.11, "least_direct_gap_at": "Γ", "band_gap_with_spin_orbit_eV": null, "sizes_of_the_largest_moments_within_atomic_spheres_μB": {"Os": 0.42}}, "ground_state": {"method": "r²SCAN", "program": "dft", "energy_above_hull_meV_per_atom": 37, "band_gap_eV": 0.0, "band_gap_with_spin_orbit_eV": 0.0, "magnetic_order": "ferromagnetic", "kind_of_order_is_decided_in_this_method": false}, "notes_on_the_results": {"notes": ["Both edges belong to the majority spin.", "HSE06 can hold up moments and open a false gap in a compound of a 4d or 5d metal that is really a metal, as many ruthenates and molybdates are.", "The structure was relaxed as a metal's, since r²SCAN leaves it no gap.", "The remaining notes are on the crystal's structure and ground state.", "The magnetic order is undecided, since the lowest states are too close to rank with confidence."]}, "run_times": {"this_property": ["HSE06 single point with band energies, 2 runs (20 atoms, 54 k-points, spin-polarised): 2.6 min (bands at 5 k-points) and 4.2 min (bands at 10 k-points) on 16 vCPUs (Intel Xeon).", "HSE06 single point with band energies (20 atoms, 54 k-points, bands at 10 k-points, spin-polarised): 96 s on 32 vCPUs (Intel Xeon).", "PBEsol+U single point, 2 runs (20 atoms, 8 k-points, spin-polarised): 15 to 18 s each on 4 vCPUs (Intel Xeon).", "PBEsol+U search for the lowest filling of the orbitals (20 atoms, 8 k-points, spin-polarised, light settings): 4.2 min on 4 vCPUs (Intel Xeon).", "Together these used 3.0 vCPU-hours."]}}